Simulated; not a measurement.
{"formula": "BaCaFeF7", "space_group": "P2_1/c", "property": "relaxed structure and formation energy", "method": {"name": "r²SCAN+U (U = 2.5 eV on Fe)", "program": "dft", "known_error": "On oxides and halides with a U in our tests, it missed measured formation enthalpies by 0.03 eV per atom and volumes by 1% on average. Its competing phases and elements may have used any of our builds. Put on one zero, their energies agreed within 0.13 meV per atom in nine of ten, but about one magnetic run in fifty ended in another state."}, "notes": ["The hull is built from a list of measured and predicted phases of these elements, in the same method. Most of those were relaxed by a learned potential and then loosely by DFT, which in a few left the potential's cell as it was.", "The energies of the metals with a U, and of O₂, F₂ and Cl₂, each have a shift that is fitted to measured formation enthalpies.", "In our tests on fluorides of Cr and Co, the method favoured the metal's higher valence by about 0.2 eV per metal atom, which bears on the energy above the hull.", "A label such as F1 counts that element's sites, in the structure's order.", "The formation energy is relative to bcc Ba, fcc Ca, Fe's fitted energy and F₂'s fitted energy.", "In our tests on five chlorides and bromides, the gap in r²SCAN with a U was up to 1.5 eV too narrow. We have tested no fluoride, whose gap may be several eV too narrow.", "r²SCAN+U can choose the wrong magnetic order, or give one to a crystal that really has none."], "caution": "Some of these results are doubtful; see the notes after them.", "structure": {"cell": {"a": 5.561, "b": 10.857, "c": 9.468, "beta": 92.18}, "sites": [["Ba", "4e", 0.2291, 0.1547, 0.4781], ["Ca", "4e", 0.2193, 0.573, 0.363], ["Fe", "4e", 0.3008, 0.6532, 0.7042], ["F", "4e", 0.0211, 0.7375, 0.7725], ["F", "4e", 0.1044, 0.5214, 0.1459], ["F", "4e", 0.1518, -0.0119, 0.1094], ["F", "4e", 0.2181, 0.7349, 0.5256], ["F", "4e", 0.4087, 0.1083, 0.8997], ["F", "4e", 0.4013, 0.5553, 0.8611], ["F", "4e", 0.4951, 0.7072, 0.2734]], "relaxed_in": "r²SCAN+U (U = 2.5 eV on Fe)", "before_relaxation": {"source": "a calculated one from the Materials Project", "space_group": "P2_1/c", "cell": {"a": 5.706, "b": 10.7, "c": 9.947, "beta": 91.52}, "sites": [["Ba", "4e", 0.2338, 0.1649, 0.4923], ["Ca", "4e", 0.216, 0.5857, 0.3278], ["Fe", "4e", 0.3069, 0.6265, 0.6947], ["F", "4e", 0.0364, 0.7121, 0.7712], ["F", "4e", 0.102, 0.5386, 0.1225], ["F", "4e", 0.1557, 0.0256, 0.1315], ["F", "4e", 0.2067, 0.7044, 0.5224], ["F", "4e", 0.3991, 0.0902, 0.8986], ["F", "4e", 0.4234, 0.5385, 0.8533], ["F", "4e", 0.4924, 0.7246, 0.2582]]}}, "values": {"formation_energy_eV_per_atom": -3.602, "energy_above_hull_meV_per_atom": 27, "band_gap_eV": 3.9, "gap_is_direct": true, "least_direct_gap_eV": 3.9, "density_g_per_cm3": 4.26, "volume_Å3_per_atom": 14.28, "magnetic_order": "antiferromagnetic", "kind_of_order_is_decided_in_this_method": false, "net_moment_μB_per_formula_unit": 0.0, "dimensions_of_bonding": 3, "is_polar": false, "nearest_neighbours_Å": {"Fe–F": 1.89, "Ca–F": 2.2, "Ba–F": 2.6}, "neighbours": {"Ba": "11 F at 2.60 to 3.30 Å [2 more F at 3.94 to 4.02 Å]", "Ca": "7 F at 2.20 to 2.47 Å [1 more F at 3.02 Å]", "Fe": "6 F at 1.89 to 1.98 Å [FeF₆ octahedron, angles 81 to 103°]", "F1 and F7": "1 Fe at 1.94 to 1.96 Å, 1 Ca at 2.30 to 2.47 Å and 2 Ba at 2.93 to 3.14 Å", "F2": "1 Ca at 2.20 Å and 2 Ba at 2.60 Å", "F3": "1 Fe at 1.95 Å and 2 Ca at 2.28 and 2.47 Å", "F4": "1 Fe at 1.95 Å, 1 Ca at 2.34 Å and 2 Ba at 2.76 and 3.30 Å", "F5": "1 Fe at 1.98 Å, 1 Ca at 2.25 Å and 1 Ba at 2.87 Å", "F6": "1 Fe at 1.89 Å and 2 Ba at 2.72 and 2.73 Å"}, "shortest_distances_of_other_pairs_Å": {"Ca–Fe": 3.36, "Ba–Fe": 3.81, "Ca–Ca": 3.96}, "lowest_mixture_of_other_formulas": [{"formula": "BaFeF5", "space_group": "P2_1/c", "share_of_atoms": 0.7, "formation_energy_eV_per_atom": -3.359, "structure_is_from": "the Materials Project"}, {"formula": "CaF2", "space_group": "Fm-3m", "share_of_atoms": 0.3, "formation_energy_eV_per_atom": -4.259, "structure_is_from": "the Materials Project"}], "energy_above_that_mixture_meV_per_atom": 27}, "notes_on_the_results": {"notes": ["DFT reaches this structure both by itself and after a learned potential has taken the relaxation's first steps. No distortion of lower symmetry was looked for, except any that an order of spins or orbitals brings, so the crystal may be unstable against one.", "The lowest orders that were compared lie within 1 meV per magnetic atom of each other, so in this method the crystal would order only below about 10 K, if at all, unless other pairs of spins couple more strongly.", "The crystal's relaxation moved far from the starting structure.", "Through its 11 F, Ba shares a face with 1 Fe, edges with 4 Ba, 3 Ca and 2 Fe, and corners with 2 Ba, 3 Ca and 2 Fe. Through its 7 F, Ca shares edges with 3 Ba, 1 Ca and 2 Fe, and corners with 3 Ba and 2 Fe. Through its 6 F, Fe shares a face with 1 Ba, edges with 2 Ba and 2 Ca, and corners with 2 Ba and 2 Ca.", "Another structure of this formula, one built by analogy with a form of BaCaCrF₇, in space group P2/c, lies 24 meV per atom below the crystal. That structure has a formation energy of −3.626 eV per atom and 14.1 Å³ per atom, and is listed with 40 atoms in its primitive cell. On its own mesh of k-points, that structure's gap is 3.9 eV in r²SCAN+U (a full calculation may find another magnetic order, and a gap that differs by about 1 eV).", "The magnetic order is undecided, since the lowest states are too close to rank with confidence.", "The gap depends on the order: in r²SCAN+U and on the same k-points, another state, with a net moment of 2.5 μB per formula unit, has a gap that is 0.06 eV narrower.", "Occupations of the d shells' natural orbitals, out of 1 for each spin, with U = 2.5 eV on Fe: Fe, majority 1.00, 0.99 × 4 and minority 0.21, 0.20, 0.09, 0.08, 0.07.", "The band gap is direct, at a point near k = (0.17, 0.1, 0.15). The valence bands are as high at a point near k = (0.27, 0.03, 0.16), to within 0.01 eV. The conduction bands are as low at the zone-boundary point k = (0, 0.5, 0), to within 0.01 eV. Here k is in the reciprocal axes of the conventional cell."]}, "run_times": {"relaxation_and_ground_state": ["The learned potential PET-OMat, first guess at the structure, which DFT may not use (40 atoms): 8 s on 4 vCPUs (Intel Xeon).", "r²SCAN+U single point, 22 runs: from 20 s (40 atoms, 12 k-points, spin-polarised, light settings) to 3.6 min (40 atoms, 72 k-points, spin-polarised) on 4 vCPUs, summing to 25 min.", "r²SCAN+U single point (40 atoms, 72 k-points, spin-polarised): 2.5 min on 16 vCPUs (AMD EPYC).", "r²SCAN+U relaxation, 2 runs (40 atoms, spin-polarised, 6 steps): 67 s (20 k-points) and 81 s (12 k-points) on 4 vCPUs (Intel Xeon).", "r²SCAN+U single point with band energies (40 atoms, 72 k-points, bands at 76 k-points, spin-polarised): 2.1 min on 16 vCPUs (AMD EPYC).", "r²SCAN+U single point with band energies (40 atoms, 72 k-points, bands at 30 k-points, spin-polarised): 6 s on one H100 GPU.", "Together these used 3.1 vCPU-hours and 6 s of an H100."]}}